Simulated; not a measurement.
{"formula": "Hf3Zr3NbN8", "space_group": "R-3m", "property": "orbital make-up of the electronic states", "method": {"name": "r²SCAN, with Löwdin's projections of the states", "program": "our DFT code", "known_error": "In our tests on 61 crystals, our DFT code and VASP agreed within 0.05 eV on a centre and 1 point on a share nine times in ten, but another choice of orbitals often changes a share by 10 to 60% of itself, and typically moves a centre by 0.1 eV, or by 0.3 for an early metal's d and 0.7 for a metal's p."}, "notes": ["Our DFT code projects the states on free atoms' orbitals, made orthogonal by Löwdin's method, and our own script averages over energy, so counts and shares are approximate.", "A shell's centre is the mean energy of the middle 80% of its filled states, over all its element's atoms, and its marks are the means around their 10% and 90% points. Its count includes its share of the bonds, so a formally empty shell has one too.", "What a shell has below the lowest energy that is counted, as in the 2s bands of N, O and F, is left out, so its count can be short.", "Energies are from the Fermi level, and states are counted down to −12 eV. A shell may have gaps between its marks, so its centre is a mean and needn't be a level. Weight in a distant band can pull a mark far out, and the centre too.", "Densities of states are of both spins, and are converged to about 5%, except beside narrow peaks and in dips. Those at the Fermi level are averaged over about 0.1 eV, so beside a steep edge they take in its tail.", "The rest of the states lies in shells that aren't named, such as most elements' outer s, or in no orbital, as between the atoms. Most metals' empty p shells aren't projected on, so their neighbours' counts and shares take in part of that weight.", "These states are calculated without spin–orbit coupling, which would split Hf 5d."], "values": {"filled_shells": {"Hf 5d": {"electrons_per_atom": 2.2, "centre_eV": -4.73, "lower_mark_eV": -6.8, "upper_mark_eV": -1.0}, "Zr 4d": {"electrons_per_atom": 2.4, "centre_eV": -4.22, "lower_mark_eV": -6.7, "upper_mark_eV": -0.6}, "Nb 4d": {"electrons_per_atom": 3.1, "centre_eV": -4.83, "lower_mark_eV": -6.9, "upper_mark_eV": -0.5}, "N 2p": {"electrons_per_atom": 4.1, "centre_eV": -4.94, "lower_mark_eV": -6.7, "upper_mark_eV": -3.0}}, "states_at_the_fermi_level_per_eV_per_atom": 0.26, "mean_states_per_eV_per_atom_in_ranges_from_the_fermi_level": {"−1.5 to 0 eV": 0.18, "−0.3 to 0 eV": 0.31, "0 to 0.3 eV": 0.33, "0 to 1.5 eV": 0.36}, "shares_at_the_fermi_level_percent": {"Zr 4d": 34, "Nb 4d": 23, "N 2p": 21, "Hf 5d": 19, "the rest": 4}, "states_at_the_fermi_level_per_eV_per_atom_of_its_element": {"Hf 5d": 0.24, "Zr 4d": 0.44, "Nb 4d": 0.92, "N 2p": 0.1}}, "structure": {"cell": {"a": 6.373, "c": 15.659}, "sites": [["Hf", "9d", 0.5, 0, 0.5], ["Zr", "9e", 0.5, 0, 0], ["Nb", "3b", 0, 0, 0.5], ["N", "6c", 0, 0, 0.247], ["N", "18h", 0.1612, 0.8388, 0.578]], "relaxed_in": "r²SCAN", "starting_structure": "a calculated one from the Alexandria database"}, "ground_state": {"method": "r²SCAN", "program": "our DFT code", "energy_above_hull_meV_per_atom": 51, "magnetic_order": "none"}, "notes_on_the_results": {"notes": ["Within 1.5 eV of the Fermi level the density of states, per eV and atom and averaged over about 0.1 eV, is highest (0.43) at +0.65 eV. Within 1.5 eV of the Fermi level it is lowest (0.10) at the lower end of that range."]}, "run_times": {"this_property": ["Our DFT code, r²SCAN single point with density of states (15 atoms, 7×7×7 k-mesh, 13×13×13 k-mesh for the density of states): 24 s on 16 vCPUs (AMD EPYC)."]}}